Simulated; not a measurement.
{"series": "Exchange of hydroxide, oxide or water for C₇H₆O₃, to give Ta(V) with 1 × salicylate, at a net charge of q", "what_changes": "the net charge q, by protons", "about": "These values are gathered from the members' own records, and the series may have further members that aren't given here. A pair of members is compared in the methods that have both. The methods disagree on it if two put it in opposite orders, each by more than any stated margin, and it's otherwise too close to tell if one is within that margin. Signs are counted likewise. A percentage is null where the mean size is within the margin. Agreement between methods doesn't show that they're right.", "quantities": [{"quantity": "log₁₀ K of exchange, with 12 outer waters", "methods_and_checks": ["Single points in def2-TZVPD and SMD water, with any CCSD(T) in a local approximation (DLPNO) and near its basis limit, on B3LYP-D4's structures and vibrations of the lowest forms that a learned potential proposed, at 25 °C. Any CCSD(T) has ωB97M-V's outer waters. All methods share their arrangements, which scatter by about 6 kJ/mol a solute, so small differences between members may be chance. We found too few measured constants of this sort to check it. As a rough guide, this is the check of our binding constants. Against 553 binding constants that were measured, or follow from measured constants, ωB97M-V's values with 12 outer waters were 2.5 powers of ten off on average (50% of their mean size), with a mean error of +1.8.", "The local approximation can err more for a metal's oxo ions than for other species. On seven such reactions it was within 0.04 eV of canonical CCSD(T) for four, and off by 1.0, 2.2 and 2.3 powers of ten for the rest, the last being for HMnO₄'s pKa with no outer waters, which it puts at −2.0 against the canonical −4.3 (about 50% off)."], "members": [{"member": "q = 0", "note": "[TaO(OH)₃(H₂O)₂] + C₇H₆O₃ ⇌ [Ta(C₇H₄O₃)(OH)₃(H₂O)] + 2 H₂O.", "ωB97M-V": 7.1, "PBE0-D3(BJ)": 7.9, "r²SCAN-D4": 7.2}, {"member": "q = −1", "note": "[TaO(OH)₄(H₂O)]⁻ + C₇H₆O₃ ⇌ [TaO(C₇H₄O₃)(OH)₂(H₂O)]⁻ + 2 H₂O.", "ωB97M-V": 9.9, "PBE0-D3(BJ)": 11.0, "r²SCAN-D4": 9.8, "CCSD(T)": 11.6}]}, {"quantity": "log₁₀ K of exchange, with no outer waters", "methods_and_checks": ["Single points in def2-TZVPD and SMD water, with any CCSD(T) in a local approximation (DLPNO) and near its basis limit, on B3LYP-D4's structures and vibrations of the lowest forms that a learned potential proposed, at 25 °C. Each species' form was chosen by ωB97M-V, allowing for outer waters, and so needn't be its lowest without them, or in another method. We found too few measured constants of this sort to check it. As a rough guide, this is the check of our binding constants. Against 553 binding constants that were measured, or follow from measured constants, ωB97M-V's values with no outer waters were 9.3 powers of ten off on average (185% of their mean size), with a mean error of +9.3.", "The local approximation can err more for a metal's oxo ions than for other species. On seven such reactions it was within 0.04 eV of canonical CCSD(T) for four, and off by 1.0, 2.2 and 2.3 powers of ten for the rest, the last being for HMnO₄'s pKa with no outer waters, which it puts at −2.0 against the canonical −4.3 (about 50% off)."], "members": [{"member": "q = 0", "note": "[TaO(OH)₃(H₂O)₂] + C₇H₆O₃ ⇌ [Ta(C₇H₄O₃)(OH)₃(H₂O)] + 2 H₂O.", "ωB97M-V": 8.4, "PBE0-D3(BJ)": 8.3, "r²SCAN-D4": 7.7, "LC-ωPBE-D3(BJ)": 9.5}, {"member": "q = −1", "note": "[TaO(OH)₄(H₂O)]⁻ + C₇H₆O₃ ⇌ [TaO(C₇H₄O₃)(OH)₂(H₂O)]⁻ + 2 H₂O.", "ωB97M-V": 9.8, "PBE0-D3(BJ)": 10.1, "r²SCAN-D4": 9.3, "LC-ωPBE-D3(BJ)": 10.6, "CCSD(T)": 11.5}]}, {"quantity": "the product's shortest bond from the centre to that ligand, in Å", "methods_and_checks": ["B3LYP-D4 in C-PCM water, with no outer waters. Each species' form was chosen by ωB97M-V, allowing for outer waters, and so needn't be its lowest without them, or in another method."], "members": [{"member": "q = 0", "note": "In [Ta(C₇H₄O₃)(OH)₃(H₂O)].", "B3LYP-D4": 1.988}, {"member": "q = −1", "note": "In [TaO(C₇H₄O₃)(OH)₂(H₂O)]⁻.", "B3LYP-D4": 2.034}]}]}